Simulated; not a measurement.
{"formula": "Ba3Pd7Au2", "space_group": "R-3m", "property": "electric field gradients and quadrupole couplings", "method": {"name": "r²SCAN", "program": "our DFT code", "known_error": "These runs use's own PAW data, which differ from the ground state's."}, "notes": ["The gradients are for atoms at rest. Vzz is the tensor's principal value of largest size. A coupling is the size of eQVzz/h, for the isotope's tabulated quadrupole moment Q (Stone, IAEA, INDC(NDS)-0833, 2021). A site's number counts its element's sites in the structure's order.", "Spin–orbit coupling is left out, which can move the gradients at and beside Au. In our tests it moved some heavy elements' by next to nothing, and Bi's in Bi₂Se₃ by over half."], "caution": "Some of these results are doubtful; see the notes after them.", "values": {"sites": {"Ba1": {"Vzz_1e21_V_per_m2": 15.8, "asymmetry": 0.0, "isotope": "137Ba", "quadrupole_coupling_size_MHz": 89.9, "highest_NQR_line_MHz": 44.9}, "Ba2": {"Vzz_1e21_V_per_m2": 1.64, "asymmetry": 0.0, "isotope": "137Ba", "quadrupole_coupling_size_MHz": 9.39, "highest_NQR_line_MHz": 4.69}, "Pd1": {"Vzz_1e21_V_per_m2": -13.0, "asymmetry": 0.0, "isotope": "105Pd", "quadrupole_coupling_size_MHz": 208, "highest_NQR_line_MHz": 62.3}, "Pd2": {"Vzz_1e21_V_per_m2": -11.1, "asymmetry": 0.45, "isotope": "105Pd", "quadrupole_coupling_size_MHz": 177, "highest_NQR_line_MHz": 51.2}, "Au": {"Vzz_1e21_V_per_m2": -28.4, "asymmetry": 0.0, "Vzz_axis": "along c", "isotope": "197Au", "quadrupole_coupling_size_MHz": 375, "highest_NQR_line_MHz": 188}}}, "structure": {"cell": {"a": 5.669, "c": 27.123}, "sites": [["Ba", "3a", 0, 0, 0], ["Ba", "6c", 0, 0, 0.139], ["Pd", "3b", 0, 0, 0.5], ["Pd", "18h", 0.1663, 0.8337, 0.4161], ["Au", "6c", 0, 0, 0.3326]], "relaxed_in": "r²SCAN", "starting_structure": "a calculated one from the Alexandria database"}, "ground_state": {"method": "r²SCAN", "program": "our DFT code", "energy_above_hull_meV_per_atom": 0, "magnetic_order": "none"}, "notes_on_the_results": {"notes": ["By Löwdin's projections in our DFT code, Au's d orbitals hold 9.71 electrons, and dxy + dx²−y² − (dxz + dyz)/2 − dz² is +0.04, with z along the axis of Vzz. These counts move charge from anions to cations, so they compare only between sites with like neighbours, and to about 0.03 electron. A positive imbalance makes Vzz more positive, but uneven p orbitals, which aren't counted, often outweigh it.", "The gradient at Pd1 and Pd2 is what is left of large parts that cancel. In our repeats of gradients over 0.3 × 10²¹ V/m² that passed our other checks, our DFT code's and VASP's sizes differed by over a quarter at 3 of 36 sites of Pd.", "The gradient at Au is less sure than the known error says. Those of linear gold(I) were 11 to 38% too small, and those of square-planar gold(III) up to 1.9 mm/s off, most of all where the measured one is near zero.", "At Ba1, Ba2, Pd1 and Pd2, a coarser mesh of k-points may change the gradient by up to a quarter, or by 0.04 × 10²¹ V/m² where it is small."]}, "run_times": {"this_property": ["Our DFT code, r²SCAN single point with electric field gradients (12 atoms, 864 k-points): 3.5 min on 4 vCPUs (Intel Xeon).", "Our DFT code, r²SCAN single point with electric field gradients on a coarser k-mesh as a check (12 atoms, 392 k-points): 29 s on 4 vCPUs (Intel Xeon).", "Our DFT code, r²SCAN single point (12 atoms, 392 k-points): 46 s on 4 vCPUs (AMD EPYC).", "Together these used 19 vCPU-minutes."]}}